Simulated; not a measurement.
{"formula": "Cr5Si3", "space_group": "I4/mcm", "property": "relaxed structure and ground state", "method": {"name": "AM05", "program": "VASP 6.6.1", "in_general": "The crystal is relaxed with density functional theory in VASP, a plane-wave PAW code, using AM05, a GGA functional, with spin. DFT starts from a learned potential's guess (PET-MAD or PET-OMat) where that lies near the starting structure, and from the starting structure too where the guess goes far. A few collinear magnetic orders are tried wherever a moment survives, and the relaxation keeps the starting symmetry unless such an order lowers it. All this is at 0 K, for perfectly ordered crystals, without zero-point energy, spin–orbit coupling, a Hubbard U or long-range dispersion forces. VASP gives the energies, forces and stresses, and our own optimiser moves the atoms and the cell, with the stress corrected for the finite cutoff."}, "structure": {"cell": {"a": 8.976, "c": 4.522}, "sites": [["Cr", "4b", 0, 0.5, 0.25], ["Cr", "16k", 0.0758, 0.2283, 0], ["Si", "4a", 0, 0, 0.25], ["Si", "8h", 0.1679, 0.6679, 0]], "relaxed_in": "AM05", "starting_structure": "a measured one from the Crystallography Open Database", "before_relaxation": {"space_group": "I4/mcm", "cell": {"a": 9.17, "c": 4.636}, "sites": [["Cr", "4b", 0, 0.5, 0.25], ["Cr", "16k", 0.075, 0.224, 0], ["Si", "4a", 0, 0, 0.25], ["Si", "8h", 0.165, 0.665, 0]]}}, "values": {"volume_Å3_per_atom": 11.39, "density_g_per_cm3": 6.27, "formation_energy_eV_per_atom": -0.405, "band_gap_eV": 0.0, "magnetic_order": "none"}, "measured": ["Measured at an unlisted temperature: a = 9.170 Å and c = 4.636 Å (Dauben et al., Journal of Physical Chemistry 60, 443, 1956; COD 1527284). The relaxed volume is 6.5% smaller. In the measured cell, the relaxed fractional coordinates put every atom within 0.04 Å of its measured place."], "notes_on_the_results": {"notes": ["Relaxed Cr₅Si₃: space group I4/mcm, 16 atoms in the primitive cell, 11.39 Å³ per atom, 6.27 g/cm³", "Neighbours: Cr1 has 10 Cr (2 at 2.26 and 8 at 2.77 Å) and 4 Si at 2.41 Å. Cr2 has 6 Si at 2.36 to 2.58 Å and 9 Cr at 2.49 to 3.05 Å. Si1 has 2 Si at 2.26 Å and 8 Cr at 2.44 Å. Si2 has 10 Cr at 2.36 to 2.58 Å.", "Formation energy: −0.405 eV per atom, from bcc Cr (space group Im-3m) and Si (space group Fd-3m).", "Magnetism: no moments. No lower state came from starting with parallel or opposed spins.", "Band gap (AM05): none, so it is a metal. The density of states at the Fermi level, averaged over about 0.1 eV, is 0.85 per eV per atom."]}, "run_times": {"this_calculation": ["VASP, AM05 single point, 17 runs: from 46 s (16 atoms, 160 k-points, light settings) to 11 min (32 atoms, 80 k-points, spin-polarised, light settings) on 32 vCPUs, summing to 69 min.", "The learned potential PET-OMat, finite-difference Hessian to precondition DFT's relaxation, 4 runs (16 atoms): 9 to 12 s each on 4 vCPUs (AMD EPYC), summing to 41 s.", "VASP, AM05 relaxation, 4 runs (16 atoms, 160 k-points): from 2.5 min (3 steps) to 19 min (spin-polarised, 6 steps) on 32 vCPUs, summing to 40 min.", "VASP, AM05 single point with band energies (16 atoms, 320 k-points, bands at 82 k-points): 3.0 min on 32 vCPUs (Intel Xeon).", "Together these used 60 vCPU-hours."]}}